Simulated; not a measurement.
{"formula": "Pd5Cu5B2", "space_group": "F-43m", "property": "shifts of the vibrations at Γ with pressure", "method": {"name": "harmonic modes at Γ, from force constants by perturbation theory in r²SCAN, in cells with 2% less and more volume, with the shape and atoms relaxed", "program": "The DFT code, with our own scripts for the modes and their slopes", "known_error": "In our only test on a metal, Sb, the slope was nearly twice the measured one, while in 14 insulators without moments, half of 62 measured slopes, all under 10 cm⁻¹ per GPa, were met within 0.4."}, "notes": ["A Grüneisen parameter is −d ln ν/d ln V, and a slope is that times the frequency over the bulk modulus, both at zero pressure and 0 K.", "In our tests, two codes' Grüneisen parameters differed by up to 0.15 for lines above 170 cm⁻¹, and mostly by up to 0.4 for those from 90 to 150, and none under 90 was compared. For a line near 90 cm⁻¹ that pressure softens fast, they were −5.9 and −4.4.", "In our tests on 20 non-magnetic metals in r²SCAN, 1.5 times the k-points along each axis changed the highest line's Grüneisen parameter by 3% or less in 18, and by 10 and 14% in the other two.", "The k-points can move a metal's low modes far: in our tests a denser mesh raised one by half in one metal, and made a large imaginary one real in another."], "caution": "Some of these results are doubtful; see the notes after them.", "values": {"highest_mode_slope_cm-1_per_GPa": 5.6, "highest_mode_gruneisen_parameter": 1.86, "least_gruneisen_parameter_of_modes_from_50_cm-1": 1.4, "modes": [{"frequency_cm-1": 66, "symmetry": "T1", "allowed_in": "neither Raman nor infrared", "gruneisen_parameter": 1.4, "slope_cm-1_per_GPa": 0.5, "kinetic_energy_and_motion": "Pd 64%, Cu 35%"}, {"frequency_cm-1": 78, "symmetry": "E", "allowed_in": "Raman", "gruneisen_parameter": 1.8, "slope_cm-1_per_GPa": 0.8, "kinetic_energy_and_motion": "Cu 53%, Pd 46%"}, {"frequency_cm-1": 84, "symmetry": "T2", "allowed_in": "Raman and infrared", "gruneisen_parameter": 2.5, "slope_cm-1_per_GPa": 1.1, "kinetic_energy_and_motion": "Pd 60%, Cu 37%"}, {"frequency_cm-1": 94, "symmetry": "T1", "allowed_in": "neither Raman nor infrared", "gruneisen_parameter": 3.4, "slope_cm-1_per_GPa": 1.7, "kinetic_energy_and_motion": "Pd 74%, Cu 25%"}, {"frequency_cm-1": 112, "symmetry": "E", "allowed_in": "Raman", "gruneisen_parameter": 2.2, "slope_cm-1_per_GPa": 1.3, "kinetic_energy_and_motion": "Pd 50%, Cu 49%"}, {"frequency_cm-1": 114, "symmetry": "T1", "allowed_in": "neither Raman nor infrared", "gruneisen_parameter": 3.2, "slope_cm-1_per_GPa": 1.9, "kinetic_energy_and_motion": "Pd 61%, Cu 39%"}, {"frequency_cm-1": 118, "symmetry": "T2", "allowed_in": "Raman and infrared", "gruneisen_parameter": 2.8, "slope_cm-1_per_GPa": 1.7, "kinetic_energy_and_motion": "Pd 50%, Cu 50%"}, {"frequency_cm-1": 123, "symmetry": "T2", "allowed_in": "Raman and infrared", "gruneisen_parameter": 2.1, "slope_cm-1_per_GPa": 1.4, "kinetic_energy_and_motion": "Cu 79%, Pd 20%"}, {"frequency_cm-1": 135, "symmetry": "T1", "allowed_in": "neither Raman nor infrared", "gruneisen_parameter": 2.2, "slope_cm-1_per_GPa": 1.6, "kinetic_energy_and_motion": "Cu 85%"}, {"frequency_cm-1": 143, "symmetry": "T1", "allowed_in": "neither Raman nor infrared", "gruneisen_parameter": 1.6, "slope_cm-1_per_GPa": 1.2, "kinetic_energy_and_motion": "Pd 68%, Cu 20%"}, {"frequency_cm-1": 148, "symmetry": "T2", "allowed_in": "Raman and infrared", "gruneisen_parameter": 2.4, "slope_cm-1_per_GPa": 1.9, "kinetic_energy_and_motion": "Cu 70%, Pd 30%"}, {"frequency_cm-1": 149, "symmetry": "T2", "allowed_in": "Raman and infrared", "gruneisen_parameter": 2.3, "slope_cm-1_per_GPa": 1.8, "kinetic_energy_and_motion": "Pd 80%, Cu 20%"}, {"frequency_cm-1": 158, "symmetry": "A1", "allowed_in": "Raman", "gruneisen_parameter": 2.2, "slope_cm-1_per_GPa": 1.8, "kinetic_energy_and_motion": "Pd 98%"}, {"frequency_cm-1": 162, "symmetry": "T2", "allowed_in": "Raman and infrared", "gruneisen_parameter": 1.7, "slope_cm-1_per_GPa": 1.5, "kinetic_energy_and_motion": "Pd 68%, Cu 30%"}, {"frequency_cm-1": 167, "symmetry": "A1", "allowed_in": "Raman", "gruneisen_parameter": 2.6, "slope_cm-1_per_GPa": 2.3, "kinetic_energy_and_motion": "Cu 99%"}, {"frequency_cm-1": 167, "symmetry": "E", "allowed_in": "Raman", "gruneisen_parameter": 1.9, "slope_cm-1_per_GPa": 1.7, "kinetic_energy_and_motion": "Pd 65%, Cu 35%"}, {"frequency_cm-1": 203, "symmetry": "T2", "allowed_in": "Raman and infrared", "gruneisen_parameter": 2.21, "slope_cm-1_per_GPa": 2.4, "kinetic_energy_and_motion": "Pd 93%"}, {"frequency_cm-1": 205, "symmetry": "T1", "allowed_in": "neither Raman nor infrared", "gruneisen_parameter": 2.47, "slope_cm-1_per_GPa": 2.7, "kinetic_energy_and_motion": "Cu 95%"}, {"frequency_cm-1": 215, "symmetry": "A1", "allowed_in": "Raman", "gruneisen_parameter": 1.63, "slope_cm-1_per_GPa": 1.9, "kinetic_energy_and_motion": "Pd 97%"}, {"frequency_cm-1": 218, "symmetry": "E", "allowed_in": "Raman", "gruneisen_parameter": 2.37, "slope_cm-1_per_GPa": 2.8, "kinetic_energy_and_motion": "Cu 63%, Pd 37%"}, {"frequency_cm-1": 226, "symmetry": "T2", "allowed_in": "Raman and infrared", "gruneisen_parameter": 2.32, "slope_cm-1_per_GPa": 2.8, "kinetic_energy_and_motion": "Cu 74%, Pd 26%"}, {"frequency_cm-1": 234, "symmetry": "T2", "allowed_in": "Raman and infrared", "gruneisen_parameter": 2.27, "slope_cm-1_per_GPa": 2.8, "kinetic_energy_and_motion": "Cu 98%"}, {"frequency_cm-1": 257, "symmetry": "A1", "allowed_in": "Raman", "gruneisen_parameter": 2.0, "slope_cm-1_per_GPa": 2.7, "kinetic_energy_and_motion": "Cu 97%"}, {"frequency_cm-1": 338, "symmetry": "T1", "allowed_in": "neither Raman nor infrared", "gruneisen_parameter": 3.06, "slope_cm-1_per_GPa": 5.5, "kinetic_energy_and_motion": "B 84%, Pd 16%; stretches Pd–B"}, {"frequency_cm-1": 375, "symmetry": "T2", "allowed_in": "Raman and infrared", "gruneisen_parameter": 2.76, "slope_cm-1_per_GPa": 5.5, "kinetic_energy_and_motion": "B 91%; stretches Pd–B"}, {"frequency_cm-1": 444, "symmetry": "E", "allowed_in": "Raman", "gruneisen_parameter": 1.95, "slope_cm-1_per_GPa": 4.6, "kinetic_energy_and_motion": "B 97%; stretches Pd–B"}, {"frequency_cm-1": 511, "symmetry": "T2", "allowed_in": "Raman and infrared", "gruneisen_parameter": 1.98, "slope_cm-1_per_GPa": 5.4, "kinetic_energy_and_motion": "B 98%; stretches Pd–B"}, {"frequency_cm-1": 569, "symmetry": "A1", "allowed_in": "Raman", "gruneisen_parameter": 1.86, "slope_cm-1_per_GPa": 5.6, "kinetic_energy_and_motion": "B 98%; stretches Pd–B"}], "bulk_modulus_GPa": 188}, "structure": {"cell": {"a": 10.517}, "sites": [["Pd", "16e", 0.1549, 0.1549, 0.1549], ["Pd", "24f", 0.3055, 0, 0], ["Cu", "16e", 0.9167, 0.9167, 0.9167], ["Cu", "24g", 0.5763, 0.25, 0.25], ["B", "16e", 0.362, 0.362, 0.362]], "relaxed_in": "r²SCAN", "starting_structure": "a measured one from the Crystallography Open Database"}, "ground_state": {"method": "r²SCAN", "program": "dft", "energy_above_hull_meV_per_atom": 27, "magnetic_order": "none"}, "notes_on_the_results": {"notes": ["If it's really a metal, free electrons largely hide the infrared lines.", "A separate calculation of its harmonic spectrum, by frozen waves, found no imaginary mode at its own wavevectors."]}, "run_times": {"this_property": ["r²SCAN relaxation in a fixed cell, 3 runs (24 atoms, 7×7×7 k-mesh): from 19 s to 22 s (both of those: 4 steps) on 16 vCPUs (AMD EPYC), summing to 61 s.", "r²SCAN DFPT Γ-point phonons with their ground state, 3 runs (24 atoms, 7×7×7 k-mesh): 1.8 to 4.7 h each on 16 vCPUs, summing to 11 h.", "Together these used 171 vCPU-hours."]}}